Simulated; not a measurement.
{"formula": "Cs2TlCd2F7", "space_group": "I4/mmm", "property": "electric field gradients and quadrupole couplings", "method": {"name": "r²SCAN", "program": "dft", "known_error": "In our tests on 74 crystals, 83 quadrupole couplings of various elements lay typically 10% from the measured ones, and within 25% four times in five, though small ones can be far off."}, "notes": ["The gradients are for atoms at rest. Vzz is the tensor's principal value of largest size. A coupling is the size of eQVzz/h, for the isotope's tabulated quadrupole moment Q (Stone, IAEA, INDC(NDS)-0833, 2021). A site's number counts its element's sites in the structure's order.", "Spin–orbit coupling is left out, which can move the gradients at and beside Tl. In our tests it moved some heavy elements' by next to nothing, and Bi's in Bi₂Se₃ by over half.", "We haven't compared a gradient at Tl with measurement, so the known error doesn't cover it.", "The remaining notes are on the crystal's structure and ground state.", "Without spin–orbit coupling, the gap in r²SCAN of a halide of Tl or Pb is typically about 10% too narrow."], "values": {"sites": {"Cs": {"Vzz_1e21_V_per_m2": -2.01, "asymmetry": 0.0, "Vzz_axis": "along c (towards a neighbouring F)", "isotope": "133Cs", "quadrupole_coupling_size_MHz": 0.167, "highest_NQR_line_MHz": 0.036}, "Tl": {"Vzz_1e21_V_per_m2": 0.37, "asymmetry": 0.0}, "Cd": {"Vzz_1e21_V_per_m2": -2.41, "asymmetry": 0.0}, "F1": {"Vzz_1e21_V_per_m2": 7.75, "asymmetry": 0.0}, "F2": {"Vzz_1e21_V_per_m2": 4.81, "asymmetry": 0.0}, "F3": {"Vzz_1e21_V_per_m2": 7.5, "asymmetry": 0.03}}}, "structure": {"cell": {"a": 4.451, "c": 23.469}, "sites": [["Cs", "4e", 0, 0, 0.1845], ["Tl", "2a", 0, 0, 0], ["Cd", "4e", 0, 0, 0.4062], ["F", "2b", 0, 0, 0.5], ["F", "4e", 0, 0, 0.3119], ["F", "8g", 0, 0.5, 0.0914]], "relaxed_in": "r²SCAN", "starting_structure": "a calculated one from the Alexandria database"}, "ground_state": {"method": "r²SCAN", "program": "dft", "energy_above_hull_meV_per_atom": 26, "magnetic_order": "none"}, "run_times": {"this_property": ["r²SCAN single point with electric field gradients (12 atoms, 243 k-points): 17 s on 4 vCPUs (Intel Xeon)."]}}